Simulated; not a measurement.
{"material": "amorphous SiO₂/largely crystalline HfO₂ with an oxide layer of 75% Yb and 25% In", "family": "dipole layers between amorphous silica and largely crystalline hafnia", "design": {"dopant": "Yb", "codopant": "In", "share": 25}, "added_cations_1e14_per_cm2": {"In": 1.81, "Yb": 5.44}, "method": "Learned potentials made this structure. NEP89 quenched the two films, and PET-MAD relaxed them, and then, with every mass set to 25 u, melted the middle of the stack at 5000 K, held it at 3200 K for 4.5 ps, cooled it to 1400 K in 9 ps and then to 100 K, and relaxed it. r²SCAN in VASP at 420 eV (PAW, Γ point, dipole correction) then relaxed it for up to 12 steps, towards 0.12 eV/Å. Atoms tagged 0 stayed where the potentials put them, and those tagged 2 moved as one body. A threshold shift is the vacuum step of a blank, which is the same stack with a layer of HfO₂, less this stack's. The learned potential is poor for open 4f shells, so it melted Lu in place of Yb, and only the DFT relaxation tells the two apart. There Yb is trivalent, with its 4f electrons held in the core, so their levels are left out of the gap. Our DFT code has no PAW file of Eu, Gd or Yb with 4f in the core, so VASP calculated these cells. The undoped ones are our DFT code's.", "check_against_measurements": "This method missed its check: for six elements, differences between mean shifts were 0.32 V off, where 0.25 was allowed and predicting no change gives 0.44. That supports a large change's direction, and not its size. The other quantities are unchecked. No measured shift was compared for In. No measured shift was compared for Yb.", "limits": "There is no silicon channel, gate metal or fixed charge, and the layer was put at the interface by hand. The potentials have no explicit long-range electrostatics. PET-MAD's energies favour large dipoles more than r²SCAN's do, so it probably exaggerates differences between layers. The slab's free faces can set its gap. The melt's height is fixed by an assumed volume for each oxide, which the added thickness mostly repeats.", "note": "This is one small glass. Its step scatters from glass to glass by 0.6 to 1.2 V, depending on the layer, so only the mean of many is a prediction. A state's shares are of its weight inside VASP's PAW spheres, and another division would give other shares.", "zero_of_the_shifts": "The blank only adds HfO₂ to HfO₂, which should shift nothing, yet its vacuum step lies 0.26 ± 0.05 V from that of the stack with no layer, for an unknown cause. So the zero of these shifts is unsure by about that much, and those from the blank were mostly more negative than the measured ones. This layer's mean shift is negative from the blank and positive from the stack with no layer, so the calculation doesn't show which way it moves a threshold.", "threshold_shift_of_all_cells_V": {"mean": -0.165, "standard_error": 0.072, "cells": 125, "mean_from_the_stack_with_no_layer": 0.103}, "r2SCAN": {"vacuum_step_hafnia_less_silica_eV": -2.135, "slab_gap_eV": 3.393, "highest_filled_state_shares": {"Si": 0.0, "O": 0.9, "Hf": 0.01, "Yb": 0.04, "In": 0.05}, "lowest_empty_state_shares": {"Si": 0.0, "O": 0.15, "Hf": 0.85, "Yb": 0.0, "In": 0.0}, "threshold_shift_V": 0.16, "largest_force_left_eV_per_angstrom": 0.328, "dopants": {"In": {"effective_coordination_number": 4.37, "oxygen_bond_angstrom": 2.109, "share_of_its_oxygens_on_Si": 0.44, "share_of_its_oxygens_on_Hf": 0.22}, "Yb": {"effective_coordination_number": 5.59, "oxygen_bond_angstrom": 2.251, "share_of_its_oxygens_on_Si": 0.5, "share_of_its_oxygens_on_Hf": 0.33}}, "Si_O_Si_bridges": 41, "oxygens_on_one_Si": 14, "O_O_bonds": 0}, "structure_from_the_learned_potentials": {"cell_angstrom": [10.5, 10.5, 29.0], "elements": "Si Si O O O Si O Si Si O O Si O O Si O O O O O O Si O O Si Si Si Si O O O Si O O O O Si O Si O O O O O Si O O O Si O O Si O Si O O Si O O O Si O Si O O O O O Si O Si O O O O Hf O Hf O Hf O O Hf O Hf Hf O O Hf O O O Hf O Hf O Hf O O O Hf O Hf O Hf Hf O Hf O O O O O O O O O O O O Hf O O O O Hf Hf O O Hf O O O Hf Hf Hf O Hf O O Hf O O O Yb Yb O Yb O Yb In In O O Yb O O O O O O O O Yb", "tags": "01101100010001111011011010111101100111011111110010010011101000001100010021211111222212222112121221111122111221211121212122121212122221222111221111111111111111111111", "positions_angstrom": [[5.265, 9.789, 6.246], [7.558, 5.757, 9.314], [2.791, 4.594, 11.998], [4.364, 3.748, 6.651], [8.678, 5.329, 10.428], [0.099, 2.432, 12.381], [2.082, 4.79, 7.302], [4.171, 7.804, 8.26], [0.012, 1.104, 6.973], [3.173, 9.838, 12.045], [4.382, 6.175, 7.979], [0.307, 8.926, 5.982], [2.952, 1.602, 7.456], [6.845, 1.05, 13.092], [8.913, 9.094, 11.19], [0.458, 1.907, 17.89], [9.109, 1.858, 12.382], [5.263, 8.869, 7.624], [0.054, 3.584, 11.273], [10.139, 9.23, 12.21], [6.665, 4.502, 8.772], [3.683, 8.409, 11.413], [1.812, 2.938, 9.178], [0.81, 10.486, 6.085], [8.267, 7.195, 15.419], [8.231, 9.89, 6.218], [1.826, 5.914, 12.17], [6.479, 7.228, 11.695], [0.405, 2.994, 13.865], [7.37, 1.866, 17.808], [0.596, 0.721, 8.471], [3.723, 6.971, 16.256], [1.074, 5.862, 13.581], [3.448, 6.298, 5.61], [4.139, 8.991, 5.32], [7.758, 8.164, 11.86], [2.684, 0.83, 11.584], [7.101, 2.383, 10.634], [2.056, 1.378, 8.789], [2.764, 7.245, 12.012], [9.325, 8.353, 9.789], [8.134, 10.498, 10.884], [6.478, 6.659, 10.178], [4.823, 3.843, 13.505], [10.236, 4.854, 10.354], [3.662, 2.039, 12.003], [1.498, 8.148, 5.19], [10.365, 4.466, 8.778], [7.714, 1.316, 11.754], [6.758, 9.815, 5.56], [2.825, 8.132, 7.401], [6.066, 3.267, 9.729], [8.307, 6.558, 8.071], [2.994, 7.885, 5.794], [3.884, 8.194, 9.81], [2.773, 0.606, 9.972], [4.084, 3.619, 12.07], [8.932, 0.849, 6.61], [9.356, 7.7, 16.502], [9.318, 9.075, 5.292], [3.603, 5.219, 6.871], [0.397, 2.699, 6.863], [4.455, 2.186, 7.258], [5.073, 0.924, 6.421], [5.034, 3.938, 10.792], [0.788, 5.967, 10.883], [5.297, 2.321, 8.657], [10.45, 8.149, 7.4], [1.056, 3.74, 7.971], [5.221, 8.308, 12.018], [9.045, 8.014, 8.229], [8.076, 9.159, 7.652], [2.113, 5.63, 23.75], [2.865, 1.601, 15.044], [9.108, 5.63, 23.746], [9.094, 8.678, 18.218], [2.21, 7.284, 16.794], [3.96, 5.733, 19.609], [9.191, 0.595, 15.223], [7.384, 0.669, 19.577], [9.102, 2.821, 23.806], [2.107, 0.38, 23.756], [0.359, 1.672, 23.384], [0.363, 0.418, 21.8], [9.082, 3.204, 18.056], [9.115, 9.509, 22.286], [9.113, 0.382, 23.758], [0.359, 3.145, 21.998], [3.86, 6.92, 23.382], [7.327, 4.407, 18.142], [5.548, 6.975, 20.022], [5.61, 8.07, 23.809], [7.244, 5.651, 19.728], [5.606, 0.38, 23.742], [1.867, 8.426, 18.443], [7.368, 0.413, 21.8], [2.111, 4.258, 22.278], [9.101, 4.818, 20.134], [2.168, 4.446, 20.086], [2.125, 1.76, 19.802], [5.628, 3.083, 18.114], [5.576, 9.711, 20.089], [9.106, 4.256, 22.28], [7.346, 5.666, 21.8], [0.504, 5.704, 19.747], [3.81, 0.577, 19.563], [0.359, 9.797, 18.091], [5.603, 4.26, 22.282], [2.113, 2.822, 23.807], [7.621, 7.31, 18.693], [2.11, 8.072, 23.808], [2.072, 9.74, 20.107], [7.296, 9.737, 18.086], [3.787, 1.786, 17.825], [7.365, 8.391, 21.997], [9.112, 1.839, 19.708], [5.606, 5.628, 23.76], [9.084, 9.787, 20.081], [3.848, 0.411, 21.795], [1.186, 1.253, 12.043], [5.611, 9.502, 22.279], [5.603, 2.82, 23.807], [10.493, 7.445, 19.008], [3.861, 8.387, 21.989], [5.59, 1.706, 19.68], [3.855, 1.671, 23.376], [2.103, 3.221, 18.266], [3.857, 3.134, 21.981], [5.606, 4.406, 20.086], [7.36, 6.92, 23.384], [0.363, 8.391, 21.987], [0.365, 5.668, 21.795], [7.353, 3.14, 21.987], [0.359, 0.678, 19.629], [0.363, 6.924, 23.378], [2.112, 9.508, 22.28], [3.865, 5.664, 21.798], [5.775, 8.369, 18.582], [3.898, 4.328, 18.132], [1.791, 3.72, 16.247], [7.356, 1.674, 23.378], [9.115, 8.07, 23.81], [2.332, 6.936, 19.697], [8.583, 5.678, 14.939], [6.042, 8.721, 14.271], [0.606, 1.62, 15.628], [3.741, 9.538, 18.086], [0.111, 4.75, 15.078], [4.136, 5.605, 15.483], [3.519, 10.34, 15.888], [10.117, 9.501, 14.235], [3.674, 3.439, 15.285], [4.527, 6.942, 17.745], [0.309, 4.472, 18.219], [7.229, 1.4, 15.228], [8.244, 8.458, 14.388], [1.333, 10.039, 15.282], [5.764, 3.231, 16.017], [9.319, 3.191, 16.133], [6.339, 6.316, 13.0], [6.655, 7.145, 15.785], [4.164, 8.238, 15.322], [5.686, 10.442, 15.421], [6.194, 5.164, 14.753]]}, "structure_after_r2SCAN": {"cell_angstrom": [10.5, 10.5, 29.0], "elements": "Si Si O O O Si O Si Si O O Si O O Si O O O O O O Si O O Si Si Si Si O O O Si O O O O Si O Si O O O O O Si O O O Si O O Si O Si O O Si O O O Si O Si O O O O O Si O Si O O O O Hf O Hf O Hf O O Hf O Hf Hf O O Hf O O O Hf O Hf O Hf O O O Hf O Hf O Hf Hf O Hf O O O O O O O O O O O O Hf O O O O Hf Hf O O Hf O O O Hf Hf Hf O Hf O O Hf O O O Yb Yb O Yb O Yb In In O O Yb O O O O O O O O Yb", "tags": "01101100010001111011011010111101100111011111110010010011101000001100010021211111222212222112121221111122111221211121212122121212122221222111221111111111111111111111", "positions_angstrom": [[5.265, 9.789, 6.246], [7.568, 5.752, 9.282], [2.794, 4.571, 12.067], [4.364, 3.748, 6.651], [8.653, 5.312, 10.425], [0.061, 2.364, 12.307], [2.082, 4.79, 7.302], [4.171, 7.804, 8.26], [0.012, 1.104, 6.973], [3.14, 9.795, 12.027], [4.382, 6.175, 7.979], [0.307, 8.926, 5.982], [2.952, 1.602, 7.456], [6.881, 0.735, 12.936], [8.945, 9.108, 11.135], [0.636, 1.572, 17.525], [9.008, 1.936, 12.483], [5.263, 8.869, 7.624], [-0.019, 3.473, 11.17], [10.209, 9.094, 12.095], [6.665, 4.502, 8.772], [3.639, 8.359, 11.411], [1.822, 2.938, 9.181], [0.81, 10.486, 6.085], [8.438, 6.775, 15.208], [8.231, 9.89, 6.218], [1.801, 5.87, 12.226], [6.478, 7.26, 11.586], [0.566, 2.891, 13.734], [7.555, 1.447, 17.408], [0.596, 0.721, 8.471], [3.858, 6.682, 15.803], [1.058, 5.827, 13.648], [3.448, 6.298, 5.61], [4.139, 8.991, 5.32], [7.632, 8.364, 11.817], [2.626, 0.762, 11.528], [7.048, 2.394, 10.654], [2.056, 1.378, 8.789], [2.707, 7.214, 12.028], [9.291, 8.28, 9.789], [8.359, 10.587, 10.749], [6.503, 6.721, 10.078], [5.021, 3.644, 13.204], [10.205, 4.816, 10.352], [3.563, 2.032, 11.843], [1.498, 8.148, 5.19], [10.365, 4.466, 8.778], [7.732, 1.274, 11.675], [6.758, 9.815, 5.56], [2.825, 8.132, 7.401], [6.054, 3.277, 9.698], [8.307, 6.558, 8.071], [2.994, 7.885, 5.794], [3.845, 8.164, 9.808], [2.762, 0.532, 9.923], [4.055, 3.578, 11.905], [8.932, 0.849, 6.61], [9.689, 7.045, 16.209], [9.318, 9.075, 5.292], [3.603, 5.219, 6.871], [0.397, 2.699, 6.863], [4.455, 2.186, 7.258], [5.073, 0.924, 6.421], [4.931, 3.989, 10.62], [0.748, 5.89, 10.961], [5.297, 2.321, 8.657], [10.45, 8.149, 7.4], [1.056, 3.74, 7.971], [5.174, 8.215, 11.984], [9.045, 8.014, 8.229], [8.076, 9.159, 7.652], [2.301, 5.096, 23.216], [3.014, 1.278, 14.588], [9.297, 5.096, 23.213], [9.34, 8.237, 17.807], [2.323, 6.91, 16.295], [4.159, 5.31, 19.097], [9.457, 0.162, 14.937], [7.55, 0.166, 19.085], [9.29, 2.286, 23.272], [2.296, -0.155, 23.222], [0.548, 1.137, 22.85], [0.552, -0.116, 21.267], [9.266, 2.778, 17.707], [9.303, 8.975, 21.753], [9.302, -0.153, 23.224], [0.547, 2.61, 21.464], [4.049, 6.385, 22.848], [7.501, 3.98, 17.666], [5.781, 6.459, 19.461], [5.798, 7.535, 23.276], [7.448, 5.17, 19.24], [5.794, -0.155, 23.209], [2.054, 8.005, 17.948], [7.556, -0.122, 21.266], [2.3, 3.723, 21.745], [9.303, 4.239, 19.616], [2.288, 3.948, 19.558], [2.337, 1.24, 19.363], [5.83, 2.653, 17.702], [5.806, 9.176, 19.53], [9.294, 3.721, 21.747], [7.535, 5.132, 21.266], [0.684, 5.262, 19.208], [4.006, 0.065, 19.088], [0.546, 9.386, 17.64], [5.792, 3.725, 21.749], [2.301, 2.288, 23.273], [7.913, 6.878, 18.359], [2.299, 7.538, 23.274], [2.261, 9.23, 19.643], [7.575, 9.278, 17.586], [3.944, 1.361, 17.378], [7.553, 7.856, 21.464], [9.283, 1.331, 19.267], [5.794, 5.093, 23.227], [9.278, 9.3, 19.619], [4.037, -0.124, 21.261], [1.088, 1.134, 11.928], [5.799, 8.967, 21.745], [5.791, 2.286, 23.273], [10.714, 7.065, 18.663], [4.05, 7.852, 21.456], [5.759, 1.194, 19.201], [4.044, 1.136, 22.842], [2.375, 2.725, 17.847], [4.046, 2.6, 21.448], [5.806, 3.908, 19.598], [7.548, 6.385, 22.85], [0.552, 7.856, 21.454], [0.553, 5.133, 21.261], [7.541, 2.606, 21.454], [0.546, 0.231, 19.17], [0.552, 6.389, 22.844], [2.3, 8.974, 21.747], [4.053, 5.129, 21.264], [6.092, 7.83, 17.988], [4.119, 3.896, 17.679], [2.011, 3.302, 15.943], [7.544, 1.139, 22.844], [9.304, 7.535, 23.276], [2.503, 6.424, 19.134], [8.565, 5.245, 14.702], [6.369, 8.57, 14.068], [0.805, 1.287, 15.259], [3.837, 9.152, 17.606], [0.224, 4.518, 15.117], [4.272, 5.31, 15.076], [3.774, 10.081, 15.519], [10.437, 8.989, 14.102], [3.859, 3.098, 14.913], [4.611, 6.582, 17.319], [0.344, 4.246, 17.559], [7.592, 1.18, 14.989], [8.514, 8.039, 14.211], [1.614, 9.682, 15.088], [5.937, 2.903, 15.664], [9.389, 2.744, 15.78], [6.487, 6.29, 12.86], [6.872, 6.942, 15.75], [4.422, 7.979, 14.985], [5.961, 10.221, 15.232], [6.313, 4.886, 14.425]]}, "run_times": ["melt and quench of 2 cells with the learned potential PET-MAD, 64 runs (164 atoms): 4,088 to 6,541 s each on 4 vCPUs (AMD EPYC).", "r²SCAN relaxation in VASP, 127 runs (164 atoms): 902 to 9,894 s each on 16 vCPUs (AMD EPYC, Intel Xeon).", "HSE06 single point in VASP, 4 runs (164 atoms): 1,234 to 2,274 s each on 16 vCPUs (AMD EPYC).", "r²SCAN relaxation in VASP, with no result as it passed its time limit: 24,004 s on 16 vCPUs (AMD EPYC)."]}